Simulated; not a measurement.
{"formula": "HgAl2S4", "space_group": "Fd-3m", "property": "elastic stiffness", "method": {"name": "r²SCAN, from the stresses under strains of about 1% with the atoms relaxed, at 0 K", "program": "dft", "known_error": "In our tests of r²SCAN on semiconductors and insulators without moments, the bulk modulus was typically 6% from the measured one (167 crystals), and the shear modulus 4%, mostly too high (57)."}, "notes": ["The constants are the independent ones, in Voigt's notation.", "The first three moduli are a polycrystal's, as Hill's means of Reuss's and Voigt's bounds, and they give the sound speeds and the Debye temperature. The hydrostatic bulk modulus is a single crystal's, in the limit of zero pressure. The minimum conductivity is Cahill's estimate of what vibrations alone would carry in the same solid fully disordered, at high temperature, and isn't the crystal's.", "An elastically stable crystal can still have unstable vibrations.", "The values leave out spin–orbit coupling.", "The remaining notes are on the crystal's structure and ground state.", "A real form can lie above another if it is made at high pressure or temperature. DFT can also misrank two forms, as r²SCAN puts rutile above anatase, and hcp Co above bcc.", "The gap in r²SCAN is typically 20 to 30% too narrow, by our tests."], "caution": "Some of these results are doubtful; see the notes after them.", "values": {"bulk_modulus_GPa": 88.1, "shear_modulus_GPa": 35.1, "young_modulus_GPa": 92.9, "poisson_ratio": 0.32, "elastically_stable": true, "elastic_constants_GPa": {"C11": 111, "C12": 76.7, "C44": 56.6}, "density_g_per_cm3": 4.63, "hydrostatic_bulk_modulus_GPa": 88.1, "bulk_modulus_bounds_GPa": [88.1, 88.1], "shear_modulus_bounds_GPa": [29.4, 40.8], "universal_anisotropy_index": 1.9, "bulk_over_shear_modulus": 2.51, "young_moduli_along_x_y_z_GPa": [48.0, 48.0, 48.0], "linear_compressibilities_along_x_y_z_per_TPa": [3.79, 3.79, 3.79], "longitudinal_sound_speed_km_per_s": 5.4, "transverse_sound_speed_km_per_s": 2.75, "mean_sound_speed_km_per_s": 3.09, "debye_temperature_K": 341, "minimum_lattice_thermal_conductivity_W_per_m_K": 0.83}, "measured": ["Measured: density 4.68 g/cm³ (spinel, metastable high-pressure phase, X-ray density)."], "structure": {"origin_choice": 2, "cell": {"a": 10.318}, "sites": [["Hg", "8a", 0.125, 0.125, 0.125], ["Al", "16d", 0.5, 0.5, 0.5], ["S", "32e", 0.265, 0.265, 0.265]], "relaxed_in": "r²SCAN", "starting_structure": "a calculated one from the Materials Project"}, "ground_state": {"method": "r²SCAN", "program": "dft", "energy_above_hull_meV_per_atom": 19, "magnetic_order": "none"}, "notes_on_the_results": {"notes": ["The crystal is so anisotropic that its polycrystal's shear modulus, and what follows from that, is only a rough guide.", "The remaining notes are on the crystal's structure and ground state.", "The crystal lies 19 meV per atom above another structure of this formula, a measured one (COD 1537365) in space group I-4."]}, "run_times": {"this_property": ["r²SCAN relaxation in a fixed cell for the elastic constants, 3 runs (14 atoms, 4×4×4 k-mesh): from 8 s (1 step) to 32 s (4 steps) on 4 vCPUs (Intel Xeon), summing to 61 s."]}}